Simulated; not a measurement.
{"formula": "CaAgBiTe3", "space_group": "P2_1/m", "property": "effective masses", "method": {"name": "r²SCAN+rVV10 without spin–orbit coupling or phonons, as the bare bands' conductivity masses, averaged over each edge's carriers at 300 K", "program": "The DFT code and BoltzTraP2 26.3.1", "known_error": "In our tests on two lead chalcogenides, of whose gaps spin–orbit coupling takes much, masses without it were about four times the measured ones or more."}, "notes": ["A carrier's mass is the harmonic mean over directions.", "The distance to the next band is the least at one k-point, among the states within 0.1 eV of the edge.", "Values are capped at 50 mₑ. A heavier mass is only rough, and the interpolation's noise can make it far too light.", "Coordinates of k are in the reciprocal axes of the conventional cell.", "The remaining notes are on the crystal's structure and ground state.", "The ground state's two gaps alone don't show whether spin–orbit coupling has inverted the bands.", "r²SCAN+rVV10 puts Cu's and Ag's filled d levels too high, so such a compound's gap is typically 0.6 to 1.1 eV too narrow, and can close.", "With spin–orbit coupling a gap in r²SCAN+rVV10 is usually too narrow, unless the bands are inverted, so it needn't be nearer the real one than the gap without."], "caution": "Some of these results are doubtful; see the notes after them.", "structure": {"cell": {"a": 8.813, "b": 4.363, "c": 9.788, "beta": 101.76}, "sites": [["Ag", "2e", 0.076, 0.25, 0.0784], ["Ca", "2e", 0.1798, 0.25, 0.7581], ["Bi", "2e", 0.6705, 0.25, 0.6613], ["Te", "2e", 0.0892, 0.25, 0.3765], ["Te", "2e", 0.5862, 0.25, 0.3394], ["Te", "2e", 0.7392, 0.25, 0.9926]], "relaxed_in": "r²SCAN+rVV10", "starting_structure": "a calculated one from the Alexandria database"}, "values": {"electron_mass_mₑ": 0.32, "electron_masses_by_direction_mₑ": {"along b": 0.16, "at 2° from a": 0.4, "at 2° from the normal to the ab plane": 2.1}, "electron_density_of_states_mass_mₑ": 0.66, "effective_density_of_conduction_states_at_300_K_per_cm3": 1.4e+19, "conduction_bottom_at": "near k = (0.53, 0, −0.25)", "distance_to_the_next_conduction_band_eV": 0.13, "hole_mass_mₑ": 0.74, "hole_masses_by_direction_mₑ": {"along b": 0.27, "along a": 3.0, "normal to the ab plane": "over 50"}, "hole_density_of_states_mass_mₑ": 2.0, "effective_density_of_valence_states_at_300_K_per_cm3": 7e+19, "valence_top_at": "Γ", "distance_to_the_next_valence_band_eV": 0.21}, "ground_state": {"method": "r²SCAN+rVV10", "program": "dft", "energy_above_hull_meV_per_atom": 64, "magnetic_order": "none"}, "notes_on_the_results": {"notes": ["Spin–orbit coupling, which is left out, takes much of HSE06's gap, so the real masses may be far from these, and even several times lighter.", "Holes, whose edge lies at Γ: 0.27 mₑ along b, 2.96 along a and 51 normal to the ab plane, with a harmonic mean of 0.74. Their density-of-states mass, with all bands and valleys, is 1.99 mₑ. At the edge's own wavevector, the next band lies 0.49 eV lower. Among the states within 0.1 eV of the edge, that vertical distance falls to about 0.21 eV."]}, "run_times": {"this_property": ["r²SCAN+rVV10 single point with band energies, 6 runs (12 atoms, 30 k-points): from 11 s (bands at 48 k-points) to 36 s (bands at 320 k-points) on 16 vCPUs, summing to 2.8 min.", "r²SCAN+rVV10 single point with band energies (12 atoms, 30 k-points, bands at 1 k-point): 14 s on 4 vCPUs (AMD EPYC).", "BoltzTraP2, band interpolation and Boltzmann transport (12 atoms, 6 bands, 782 irreducible k-points): 22 s on 4 vCPUs (AMD EPYC).", "Together these used 46 vCPU-minutes."]}}